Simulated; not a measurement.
{"formula": "Ge", "crystal": "Ge", "space_group": "Fd-3m", "property": "how much a point defect lowers the lattice thermal conductivity", "of": {"defect": "Zr on Ge's site", "site": "8a (0.125, 0.125, 0.125)", "charge": 0, "unpaired_electrons": 0, "guest's_distance_from_that_site_in_r²SCAN_Å": 0.92, "masses_amu": {"Zr": 91.2, "Ge": 72.6}, "1e20_per_cm3_as_percent_of_the_atoms": 0.23}, "series": ["Defects on Ge's site in Ge, at a charge of 0, as scatterers of heat", "Zr on Ge's site in Ge, at each charge, as a scatterer of heat", "Zr on Ge's site in different crystals, at a charge of 0, as a scatterer of heat"], "method": {"programs": "VASP 6.6.1 for the forces, phono3py 4.13 for three-phonon scattering and the Boltzmann equation, FourPhonon 1.3 for four-phonon scattering, and our own scripts for the sum over the three lowest branches, isotope scattering (by Tamura's formula), relaxations, force constants and T-matrix", "steps": ["The defect's spin and starting structure were taken from a separate search of ours in VASP, among several structures. By that search's energies in r²SCAN, set against HSE06's band edges, this is its stable charge for Fermi levels from 0 to 0.76 eV above the valence-band top, in a gap of 0.76 eV.", "It was relaxed in r²SCAN in supercells of 64 and 216 sites, and from r²SCAN's structure in HSE06 and in PBEsol in 64, each at that method's own lattice constants. Since one k-point can distort a defect in the small supercell, r²SCAN relaxed it there with 4 symmetric ones, and the force that one alone then leaves was taken out of the other two methods' relaxations. Its distances and stretching constants are given for the large supercell in r²SCAN, and for the small one in the other two.", "In each of those, force constants were calculated for the guest and its first neighbours, and for any far-moved or spin-bearing atoms and their neighbours, by moves of ±0.02 Å, with symmetry used for equivalent atoms. In r²SCAN's small supercell that was done for the nearest 20 atoms, out to about the second neighbours, and every method takes the outer ones' part from there. HSE06 and PBEsol take the change from the small supercell to the large one from r²SCAN. Further out, to about 11 Å, the change in the force constants comes from the defect's strain and the pure crystal's third-order constants.", "Each phonon's rate of scattering is the T-matrix's, which holds to all orders for one defect in an endless crystal (after Mingo and others, 2010). It's averaged over the defect's orientations, multiplied by the concentration, and added to the phonon's other rates. A rate that is given for a frequency is a weighted mean over the phonons within about 12% of it, each scaled to it as the fourth power (or within about 20% and as the square, for the pure crystal's). So near a sharp resonance it can be far from the rate at that very frequency. Mass and bonds interfere, so their separate parts don't add up to the whole. A resonance here is a frequency at which one scattering channel's phase shift rises through an odd multiple of π/2, where that channel scatters as strongly as it can. It may be sharp or very broad, and is counted only if the shift goes on by at least 0.1π before it falls back. The shifts are found with the crystal's spectrum smoothed over about 0.2% of its highest frequency, so a resonance that needs a sharper feature of that spectrum, such as a flat band's edge, isn't counted. In 200 tests on coarser grids of frequencies and wavevectors, 96% gave the same result within 3%. In the others the lowest resonance moved by up to 60%, or was found on only one grid.", "The pure crystal was relaxed in each method, at 0 K and with no thermal expansion. HSE06's was relaxed in r²SCAN with the hybrid's change in the forces and stress added, as found in a supercell of 64 atoms.", "Its harmonic force constants come from moving each atom by ±0.02 Å, in r²SCAN in a supercell of 216 atoms. HSE06's and PBEsol's are those, plus the method's own difference from r²SCAN in 64 atoms. Each supercell has one k-point, away from Γ, and a cutoff of 420 eV. The host's Ge has its d shell in the PAW core.", "Its third- and fourth-order constants were fitted to the forces in small, randomly shaken supercells, in r²SCAN and in PBEsol. HSE06 has no fit of its own. It takes r²SCAN's, with the third order multiplied by 1.01, the ratio of the two methods' cubic forces in one shaken supercell.", "The conductivity is the lattice's alone, with three-phonon, four-phonon and natural isotope scattering, and is a mean over directions unless one is named. Relaxation times were summed over a mesh of 29,791 wavevectors, except in the three lowest branches, which our own script summed over 6,000 distinct ones that crowd towards Γ. There the three- and four-phonon rates are interpolated, with the three-phonon ones near Γ calculated on meshes two and four times as fine. For longer waves than were calculated, both are taken to fall as the square of the frequency. What the full solution of the Boltzmann equation adds to the relaxation times' result was taken from a mesh of 9,261 wavevectors, and the tunnelling between branches was added."], "known_error": "This method missed our pass mark against measurements at 300 K. For 11 impurities that give few free carriers, r²SCAN's added thermal resistivity is typically off by a factor of 1.6, either way, where the mark was 1.5. The worst three are off by 2.5 to 3, and the conductivity itself typically by 22%. Of 21 pairs of their samples that differ clearly, 15 are in the right order. A twelfth impurity gave no result. The change in the force constants is cut off beyond the nearest atoms, in every method alike. Against r²SCAN's own forces for a frozen sound wave, on ten dopants, that put the bonds' part of the scattering off by about 10% in the middle of the acoustic band, and by a typical factor of 1.5 (2.7 at worst) at the lowest frequencies tested, either way. Against published calculations of 12 defects, r²SCAN's added resistivity is within 40% for nine. For three shallow dopants it's about two to four times smaller than theirs, which we haven't explained."}, "results": {"r²SCAN": {"mean_conductivity_at_300_K_W_per_m_K": {"pure": 57.9, "1e17 per cm³": 57.8, "1e18 per cm³": 56.4, "1e19 per cm³": 48.1, "1e20 per cm³": 26.7, "1e21 per cm³": 8.73}, "defects_per_cm3_that_lower_it_by": {"a tenth": 4.8e+18, "half": 8.1e+19}, "with_1e20_defects_per_cm3": {"fall_at_300_K_percent": 54, "added_thermal_resistivity_at_300_K_m_K_per_kW": 20, "conductivity_at_300_K_with_part_of_the_scattering_W_per_m_K": {"the change of mass alone": 56.4, "the change of the bonds alone": 27.1}, "other_conductivities_W_per_m_K": {"at 200 K": {"pure": 90.7, "with_defects": 35.3}, "at 400 K": {"pure": 42.4, "with_defects": 21.9}, "at 600 K": {"pure": 27.0, "with_defects": 16.2}, "with boundaries that limit free paths to 20 nm, at 300 K": {"pure": 8.64, "with_defects": 5.87}, "with boundaries that limit free paths to 100 nm, at 300 K": {"pure": 19.9, "with_defects": 10.1}, "with boundaries that limit free paths to 1000 nm, at 300 K": {"pure": 37.5, "with_defects": 15.7}}, "below_which_half_of_the_heat_is_carried_by_relaxation_times_at_300_K": {"frequency_THz": {"pure": 1.7}, "free_path_nm": {"pure": 270}}, "mean_scattering_rates_of_phonons_at_300_K_per_ns": {"0.5 THz": {"by_the_defects": 0.14, "by_their_mass_alone": 0.00072, "by_their_bonds_alone": 0.14, "in_the_pure_crystal": 0.72}, "1 THz": {"by_the_defects": 3.0, "by_their_mass_alone": 0.014, "by_their_bonds_alone": 3.0, "in_the_pure_crystal": 3.2}, "1.5 THz": {"by_the_defects": 41, "by_their_mass_alone": 0.11, "by_their_bonds_alone": 38, "in_the_pure_crystal": 8.7}, "2 THz": {"by_the_defects": 130, "by_their_mass_alone": 0.97, "by_their_bonds_alone": 120, "in_the_pure_crystal": 21}, "3 THz": {"by_the_defects": 71, "by_their_mass_alone": 1.8, "by_their_bonds_alone": 68, "in_the_pure_crystal": 58}, "4 THz": {"by_the_defects": 59, "by_their_mass_alone": 0.7, "by_their_bonds_alone": 43, "in_the_pure_crystal": 55}}}, "lowest_resonance": {"frequency_THz": 2.2}, "the_guest's_neighbours": [{"to": "3 Ge", "distance_Å": 2.57, "stretching_constant_eV_per_Å2": 9.5}, {"to": "1 Ge", "distance_Å": 2.9, "stretching_constant_eV_per_Å2": 2.9}], "Ge's_neighbours_in_the_pure_crystal": [{"to": "4 Ge", "distance_Å": 2.46, "stretching_constant_eV_per_Å2": 6.8}], "principal_stiffnesses_against_moving_that_atom_alone_eV_per_Å2": {"Zr": [4.5, 15.7, 15.7], "Ge in the pure crystal": [11.7, 11.7, 11.7]}}, "HSE06": {"mean_conductivity_at_300_K_W_per_m_K": {"pure": 63.6, "1e17 per cm³": 63.4, "1e18 per cm³": 61.8, "1e19 per cm³": 52.3, "1e20 per cm³": 28.6, "1e21 per cm³": 9.23}, "defects_per_cm3_that_lower_it_by": {"a tenth": 4.4e+18, "half": 7.5e+19}, "with_1e20_defects_per_cm3": {"fall_at_300_K_percent": 55, "added_thermal_resistivity_at_300_K_m_K_per_kW": 19, "conductivity_at_300_K_with_part_of_the_scattering_W_per_m_K": {"the change of mass alone": 62.0, "the change of the bonds alone": 29.0}, "other_conductivities_W_per_m_K": {"at 200 K": {"pure": 99.6, "with_defects": 37.7}, "at 400 K": {"pure": 46.5, "with_defects": 23.4}, "at 600 K": {"pure": 29.7, "with_defects": 17.4}, "with boundaries that limit free paths to 20 nm, at 300 K": {"pure": 8.86, "with_defects": 5.96}, "with boundaries that limit free paths to 100 nm, at 300 K": {"pure": 20.7, "with_defects": 10.3}, "with boundaries that limit free paths to 1000 nm, at 300 K": {"pure": 39.8, "with_defects": 16.1}}, "below_which_half_of_the_heat_is_carried_by_relaxation_times_at_300_K": {"frequency_THz": {"pure": 1.7}, "free_path_nm": {"pure": 320}}, "mean_scattering_rates_of_phonons_at_300_K_per_ns": {"0.5 THz": {"by_the_defects": 0.13, "by_their_mass_alone": 0.0007, "by_their_bonds_alone": 0.13, "in_the_pure_crystal": 0.64}, "1 THz": {"by_the_defects": 2.9, "by_their_mass_alone": 0.013, "by_their_bonds_alone": 2.9, "in_the_pure_crystal": 2.8}, "1.5 THz": {"by_the_defects": 38, "by_their_mass_alone": 0.098, "by_their_bonds_alone": 35, "in_the_pure_crystal": 8.0}, "2 THz": {"by_the_defects": 140, "by_their_mass_alone": 0.91, "by_their_bonds_alone": 130, "in_the_pure_crystal": 18}, "3 THz": {"by_the_defects": 73, "by_their_mass_alone": 1.9, "by_their_bonds_alone": 70, "in_the_pure_crystal": 58}, "4 THz": {"by_the_defects": 53, "by_their_mass_alone": 0.88, "by_their_bonds_alone": 40, "in_the_pure_crystal": 53}}}, "lowest_resonance": {"frequency_THz": 2.2}, "the_guest's_neighbours": [{"to": "3 Ge", "distance_Å": 2.57, "stretching_constant_eV_per_Å2": 9.9}, {"to": "1 Ge", "distance_Å": 2.92, "stretching_constant_eV_per_Å2": 2.7}, {"to": "3 Ge", "distance_Å": 3.25, "stretching_constant_eV_per_Å2": 0.7}], "Ge's_neighbours_in_the_pure_crystal": [{"to": "4 Ge", "distance_Å": 2.46, "stretching_constant_eV_per_Å2": 7.2}], "principal_stiffnesses_against_moving_that_atom_alone_eV_per_Å2": {"Zr": [4.7, 15.8, 15.8], "Ge in the pure crystal": [12.1, 12.1, 12.1]}}, "PBEsol": {"mean_conductivity_at_300_K_W_per_m_K": {"pure": 48.4, "1e17 per cm³": 48.3, "1e18 per cm³": 47.3, "1e19 per cm³": 40.8, "1e20 per cm³": 23.3, "1e21 per cm³": 7.88}, "defects_per_cm3_that_lower_it_by": {"a tenth": 5.5e+18, "half": 9e+19}, "with_1e20_defects_per_cm3": {"fall_at_300_K_percent": 52, "added_thermal_resistivity_at_300_K_m_K_per_kW": 22, "conductivity_at_300_K_with_part_of_the_scattering_W_per_m_K": {"the change of mass alone": 47.4, "the change of the bonds alone": 23.6}, "other_conductivities_W_per_m_K": {"at 200 K": {"pure": 77.1, "with_defects": 31.3}, "at 400 K": {"pure": 35.0, "with_defects": 18.9}, "at 600 K": {"pure": 21.8, "with_defects": 13.5}, "with boundaries that limit free paths to 20 nm, at 300 K": {"pure": 7.3, "with_defects": 4.97}, "with boundaries that limit free paths to 100 nm, at 300 K": {"pure": 16.0, "with_defects": 8.25}, "with boundaries that limit free paths to 1000 nm, at 300 K": {"pure": 30.3, "with_defects": 13.1}}, "below_which_half_of_the_heat_is_carried_by_relaxation_times_at_300_K": {"frequency_THz": {"pure": 1.4}, "free_path_nm": {"pure": 370}}, "mean_scattering_rates_of_phonons_at_300_K_per_ns": {"0.5 THz": {"by_the_defects": 0.19, "by_their_mass_alone": 0.00094, "by_their_bonds_alone": 0.18, "in_the_pure_crystal": 0.77}, "1 THz": {"by_the_defects": 4.1, "by_their_mass_alone": 0.019, "by_their_bonds_alone": 4.0, "in_the_pure_crystal": 3.5}, "1.5 THz": {"by_the_defects": 77, "by_their_mass_alone": 0.2, "by_their_bonds_alone": 72, "in_the_pure_crystal": 12}, "2 THz": {"by_the_defects": 100, "by_their_mass_alone": 1.7, "by_their_bonds_alone": 98, "in_the_pure_crystal": 34}, "3 THz": {"by_the_defects": 72, "by_their_mass_alone": 1.8, "by_their_bonds_alone": 71, "in_the_pure_crystal": 80}, "4 THz": {"by_the_defects": 84, "by_their_mass_alone": 0.53, "by_their_bonds_alone": 86, "in_the_pure_crystal": 99}}}, "lowest_resonance": {"frequency_THz": 2.0}, "the_guest's_neighbours": [{"to": "3 Ge", "distance_Å": 2.57, "stretching_constant_eV_per_Å2": 8.9}, {"to": "1 Ge", "distance_Å": 2.92, "stretching_constant_eV_per_Å2": 2.0}, {"to": "3 Ge", "distance_Å": 3.16, "stretching_constant_eV_per_Å2": 0.9}], "Ge's_neighbours_in_the_pure_crystal": [{"to": "4 Ge", "distance_Å": 2.47, "stretching_constant_eV_per_Å2": 6.6}], "principal_stiffnesses_against_moving_that_atom_alone_eV_per_Å2": {"Zr": [4.9, 14.0, 14.0], "Ge in the pure crystal": [10.9, 10.9, 10.9]}}}, "agreement": "At 300 K, 1e20 of these defects per cm³ lower the mean conductivity by 54% in r²SCAN, 55% in HSE06 and 52% in PBEsol. So the methods agree closely on the added resistivity, whose largest value is 1.15 times the smallest. Beside that of the Ge that it replaces, the guest's mean stiffness is 3% higher in r²SCAN, the same in HSE06 and the same in PBEsol. In every method the change of the bonds alone scatters more than that of mass. The lowest resonance is at 2.2 THz in r²SCAN, 2.2 THz in HSE06 and 2.0 THz in PBEsol.", "structure": {"host": {"cell_in_Å": {"r²SCAN": {"a": 5.68}, "HSE06": {"a": 5.675}, "PBEsol": {"a": 5.701}}, "sites_in_r²SCAN": [["Ge", "8a", 0.125, 0.125, 0.125]], "origin_choice": 2, "starting_structure": "a measured one from the Crystallography Open Database"}, "the_guest's_place_in_r²SCAN_as_fractions_of_the_cell": [0.031, 0.031, 0.219], "nearby_atoms_in_r²SCAN_in_Å_from_the_guest_with_x_along_a_and_y_in_the_plane_of_a_and_b": [["Zr", 0.0, 0.0, 0.0], ["Ge", 2.24, -0.9, 0.9], ["Ge", -0.9, -0.9, -2.24], ["Ge", -0.9, 2.24, 0.9], ["Ge", 1.67, 1.67, -1.67], ["Ge", -2.27, -2.27, -0.6], ["Ge", -2.27, 0.6, 2.27], ["Ge", 0.6, -2.27, 2.27], ["Ge", -0.86, -3.7, 0.86], ["Ge", -0.86, -0.86, 3.7], ["Ge", -3.7, -0.86, 0.86], ["Ge", 0.55, 3.48, 2.39], ["Ge", 0.55, -2.39, -3.48], ["Ge", -2.39, 0.55, -3.48], ["Ge", -2.39, 3.48, -0.55], ["Ge", 3.48, -2.39, -0.55], ["Ge", 3.48, 0.55, 2.39]]}, "notes": {"on all the methods": ["These values are for this defect alone, spread at random, with no clusters or precipitates. The higher concentrations may be far more than the crystal can dissolve.", "In r²SCAN the guest has moved 0.9 Å off the site of the Ge that it replaces, so it isn't a plain substitution.", "Spin–orbit coupling is left out.", "In r²SCAN, the added resistivity at 1e20 per cm³ changes by 2.4% without the finest mesh of wavevectors, by relaxation times, and by 6.8% if the second neighbours' own force constants come from the strain alone.", "In the small supercell, one k-point leaves a force of up to 0.22 eV/Å in r²SCAN on the structure that was relaxed with several. So the defect feels its periodic images strongly there, and the other methods' differences from r²SCAN are less sure.", "The pure crystal's band gap closes, or nearly so, at Γ in PBEsol. The supercells' k-points avoid Γ, and have a gap.", "The pure crystal's own force constants and scattering rates were calculated once beforehand, in 178 core-hours, which the runs below leave out."], "on r²SCAN": ["Left free, it lost some of the symmetry of r²SCAN's structure in the small supercell, but gained only 2 meV by that. The single k-point lacks that symmetry too and is the likely cause, so it was relaxed again with the symmetry held, and that is the structure used."], "on PBEsol": ["Left free, it lost some of the symmetry of r²SCAN's structure in the small supercell, but gained only 5 meV by that. The single k-point lacks that symmetry too and is the likely cause, so it was relaxed again with the symmetry held, and that is the structure used."]}, "run_times": ["r²SCAN relaxation in VASP, 3 runs (64 to 216 atoms): 471 to 969 s each on 32 vCPUs (AMD EPYC, Intel Xeon).", "r²SCAN relaxation in VASP (64 atoms): 54 s on 16 vCPUs (AMD EPYC).", "r²SCAN force constants in VASP (64 atoms): 2,017 s on 16 vCPUs (AMD EPYC).", "the change in the force constants, and the supercell's stability, 4 runs: 1 to 2 s each on 4 vCPUs (AMD EPYC, Intel Xeon).", "r²SCAN force constants in VASP, 4 runs (216 atoms): 1,290 to 1,993 s each on 32 vCPUs (AMD EPYC, Intel Xeon).", "the change in the force constants, matched between the supercells, 3 runs: 2 s each on 4 vCPUs (Intel Xeon).", "the T-matrix, and the Boltzmann equation in phono3py, 3 runs: 343 to 404 s each on 16 vCPUs (AMD EPYC).", "the scattering's phase shifts, for any resonances, 3 runs: 71 to 86 s each on 16 vCPUs (AMD EPYC, Intel Xeon).", "HSE06 relaxation in VASP (64 atoms): 518 s on 16 vCPUs (AMD EPYC).", "HSE06 force constants in VASP (64 atoms): 1,874 s on 16 vCPUs (AMD EPYC).", "PBEsol relaxation in VASP, 2 runs (64 atoms): 121 to 130 s each on 16 vCPUs (AMD EPYC).", "PBEsol force constants in VASP (64 atoms): 379 s on 16 vCPUs (AMD EPYC)."]}